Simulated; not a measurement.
{"formula": "PmMo3(BO3)4", "space_group": "R32", "property": "magnetic ground state among collinear orders", "method": {"name": "r²SCAN+U (U = 2.7 eV on Mo)", "program": "our DFT code", "known_error": "On oxides and halides with a U in our tests, it told rightly whether a magnet has a net moment or is an antiferromagnet in 158 of 184, missed measured ordered moments by 0.3 μB on average, and gave an order to 10 of 11 that really have none. Its competing phases and elements may have used any of our builds. Put on one zero, their energies agreed within 0.13 meV per atom in nine of ten, but about one magnetic run in fifty ended in another state."}, "notes": ["The moments are spins alone, and a site's is that within a sphere whose radius is about 0.4 of its atom's shortest bond. That holds only a third to three quarters of a 4d or 5d ion's spin.", "Pm is calculated as trivalent, with its 4f electrons held in the core, so their moment and levels are left out. Its PAW file is pslibrary's, regenerated with an added f projector that was set by agreement with VASP.", "The gap in r²SCAN+U may be too narrow, but a U on Mo or W can also open a gap in a crystal that is really a metal."], "caution": "Some of these results are doubtful; see the notes after them.", "structure": {"cell": {"a": 9.822, "c": 8.009}, "sites": [["Pm", "3a", 0, 0, 0], ["Mo", "9d", 0.5509, 0, 0], ["B", "3b", 0, 0, 0.5], ["B", "9e", 0.4467, 0, 0.5], ["O", "9e", 0.5874, 0, 0.5], ["O", "9e", 0.8605, 0, 0.5], ["O", "18f", 0.0212, 0.2113, 0.1748]], "relaxed_in": "r²SCAN+U (U = 2.7 eV on Mo)", "starting_structure": "a calculated one from the Alexandria database"}, "values": {"magnetic_order_without_4f_moments": "antiferromagnetic", "kind_of_order_is_decided_in_this_method": true, "net_moment_without_4f_moments_μB_per_formula_unit": 0.0, "site_moments_without_4f_moments_μB": {"Mo": [1.78, -1.78]}, "list_of_orders": [{"order": "the ground state's order (spins opposed in all of the Mo–Mo pairs at 3.34 Å and 1/3 at 4.55 Å)", "energy_meV_per_magnetic_atom": -4.3}, {"order": "spins opposed in 2/3 of the Mo–Mo pairs at 3.34 Å and 2/3 at 4.55 Å", "energy_meV_per_magnetic_atom": -3.1}, {"order": "spins opposed in all of the Mo–Mo pairs at 3.34 Å and all at 4.55 Å", "energy_meV_per_magnetic_atom": -2.9}, {"order": "spins opposed in 1/3 of the Mo–Mo pairs at 3.34 Å and all at 4.55 Å", "energy_meV_per_magnetic_atom": -0.1}, {"order": "parallel spins", "energy_meV_per_magnetic_atom": 0}]}, "ground_state": {"method": "r²SCAN+U", "program": "our DFT code", "energy_above_hull_meV_per_atom": 32}, "notes_on_the_results": {"notes": ["By their coarse meshes of k-points, the list's energies can be several meV off.", "Spins are opposed in all of the Mo–Mo pairs at 3.32 Å and in 1/3 at 4.56 Å.", "This is the lowest state found from eight collinear starts. The list's distances and energies, per Mo, are from rougher runs with fewer k-points, on the structure relaxed from parallel spins. With the two compared states relaxed and with the full k-points, this state lies 6.3 meV per Mo below parallel spins. The list leaves out further states, from +1.7 up.", "A U works against bonds between atoms of Mo or W, and favours moments in their place. In our tests the U stretched the Mo–Mo pairs of four halides 0.6 to 0.7 Å beyond their measured lengths, which r²SCAN alone missed by 0.2 to 0.3. It stretched two other crystals' by 0.2, and left several as they were. In this crystal, atoms of Mo or W have moments, and their polyhedra share edges or faces. Not all such neighbours really bond. But if these do, their moments, their couplings and the gap may be false, and a form with shorter bonds may be more stable. An oxide may also seem much more stable than it is: of 36 with such moments, the U lowered the energy above the hull in 28, and by over 100 meV per atom in 11."]}}